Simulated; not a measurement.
{"material": "amorphous Si₅₇C₃₇H₆ at 2.329 g/cm³", "nominal_atomic_percent": {"C": 37.0, "H": 6.0, "Si": 57.0}, "how_its_cells_were_made": "Learned potentials (NEPs) cooled 6 melts of about 102 atoms (starting temperature 3300 to 3700 K) at 29 to 460 K/ps, at the stated density. Of several coolings of each, the amorphous one of lowest energy was annealed by the learned potential PET-MAD. The amorphous ones were 5 from the NEP fitted to PBEsol. VASP, in r²SCAN+rVV10 without spin, then relaxed each glass's atoms at 0 K. Springs hindered gas molecules from forming while it was hot. The density is an input. So fast a quench leaves far more dangling bonds than a real film has, and the composition may really crystallise or unmix.", "remarks": ["Some of these results are doubtful; see the notes after them."], "cells": 5, "density": {"method": "It's an input.", "g_per_cm3": 2.33}, "pressure": {"method": "The static pressure at that density, in r²SCAN+rVV10 by our DFT code.", "known_error": "It was within 1.5 GPa of VASP's in 19 films. It depends on the quench, and isn't a prediction of a deposited film's stress.", "gpa": -7.0}, "thermal_conductivity": {"method": "Calculated by the harmonic theory of Allen and Feldman, in r²SCAN+rVV10 without spin, by our plane-wave PAW DFT code. That relaxed each cell's atoms again at its volume, to 0.003 eV/Å, and found its force constants by perturbation theory, at 500 eV and the k-point (¼, ¼, ¼). They were interpolated to 4×4×4 wavevectors, with the long-ranged forces of the Born charges. Those forces are left out in cells 2, 3, 4 and 5, where the filled and empty levels at that k-point, which may be a defect's, lie within 0.5 eV, and the levels there are smeared by 0.05 eV. A mode's diffusivity sums its couplings to the others by the heat flux, and we gave that sum's delta function a Gaussian's standard deviation of 1.4 to 1.5 meV, which is four spacings of the lower half of the modes. The modes have Bose–Einstein statistics, and the structure is frozen at every temperature. Anharmonicity, the long free paths of sound waves, any electrons' heat and a film's interfaces are left out.", "known_error": "It failed its check, and can read far too low. For 17 films of silicon nitride, silicon and carbon at room temperature, it gave a median 0.7 of the measured value, and 0.4 to 1.0 for eight in ten. It told them apart no better than one constant does. Hydrogenated silicon came out at a third of the measured value, and a bulk diamond-like carbon at under a tenth. Three carbon films read 0.8 to 1.5 at room temperature, and 0.4 to 0.9 at 100 K.", "numerical_tests": "In tests on ten networks' cells, more k-points moved the value at 300 K by 1% or less, and the Born charges' forces by up to 3%. Twice the atoms raised silicon's by 11%. VASP's force constants, with our own sum, agreed within about 1% in one cell.", "cautions": ["Some of these results are doubtful; see the notes after them."], "at_300_k_w_per_m_k": 0.842, "its_standard_error_over_the_cells": 0.03, "by_cell_at_300_k_w_per_m_k": {"1": 0.879, "2": 0.867, "3": 0.861, "4": 0.732, "5": 0.87}, "thermal_diffusivity_at_300_k_mm2_per_s": 0.467, "by_temperature_w_per_m_k": {"100 K": 0.387, "150 K": 0.578, "200 K": 0.703, "250 K": 0.786, "300 K": 0.842, "400 K": 0.908, "500 K": 0.944, "600 K": 0.966}, "notes_on_the_results": {"cautions": ["In every cell, halving or doubling the Gaussian changes the value at 100 K by 14 to 18%."]}}, "minimum_thermal_conductivity": {"method": "Cahill and Pohl's formula, for comparison, with the speeds of sound from Voigt's averages of VASP's r²SCAN+rVV10 elastic constants. For those a learned potential proposed how the ions follow a strain.", "known_error": "For 17 films, the value at 300 K was a median 0.75 of the measured one, and 0.55 to 1.5 for eight in ten. It told them apart no better than one constant does.", "longitudinal_and_transverse_speeds_km_per_s": [8.53, 5.47], "at_300_k_w_per_m_k": 1.4, "at_high_temperature_w_per_m_k": 1.8}, "thermodynamics": {"method": "Our harmonic sums over the same r²SCAN+rVV10 modes of our DFT code, at constant volume.", "known_error": "They weren't checked against measurements. They leave out anharmonicity, expansion, the glass transition and the configurational entropy.", "heat_capacity_j_per_g_k": {"100 K": 0.207, "150 K": 0.386, "200 K": 0.543, "250 K": 0.672, "300 K": 0.773, "400 K": 0.912, "500 K": 0.997, "600 K": 1.05}, "vibrational_entropy_at_300_k_j_per_k_and_mole_of_atoms": 12.6, "zero_point_energy_mev_per_atom": 95.9}, "vibrations": {"method": "Our sums over the same harmonic r²SCAN+rVV10 modes and Allen–Feldman diffusivities of our DFT code, with the cells pooled. A participation ratio is 1 where all atoms share a mode's energy equally.", "known_error": "They weren't checked against measurements. In four cells of various glasses, VASP's wavenumbers agreed within about 5 cm⁻¹ (root mean square). So small a cell describes the lowest band poorly, and overstates a localised mode's participation ratio.", "columns": ["per cent of the modes", "their mean diffusivity in mm²/s", "per cent of the conductivity at 300 K", "their mean participation ratio at Γ", "per cent of the infrared intensity at Γ, by the Born charges of cell 1"], "by_wavenumber_per_cm": {"0 to 100": [1.2, 2.765, 11.4, 0.12, 0.0], "100 to 200": [8.7, 0.891, 25.0, 0.33, 0.6], "200 to 300": [16.6, 0.57, 28.2, 0.4, 1.7], "300 to 400": [15.8, 0.48, 20.4, 0.4, 1.8], "400 to 500": [12.5, 0.303, 8.9, 0.35, 3.2], "500 to 600": [9.8, 0.129, 2.5, 0.22, 8.9], "600 to 700": [11.2, 0.094, 1.7, 0.17, 22.6], "700 to 800": [11.5, 0.094, 1.4, 0.15, 38.6], "800 to 900": [7.2, 0.068, 0.5, 0.11, 17.9], "900 to 1000": [2.8, 0.03, 0.1, 0.05, 3.2], "1000 to 1100": [0.5, 0.007, 0.0, 0.03, 0.1], "1600 to 1700": [0.1, 0.0, 0.0, 0.01, 0.0], "1800 to 1900": [0.1, 0.0, 0.0, 0.01, 0.0], "1900 to 2000": [0.1, 0.0, 0.0, 0.01, 0.0], "2000 to 2100": [0.4, 0.0, 0.0, 0.01, 0.0], "2100 to 2200": [1.0, 0.001, 0.0, 0.01, 1.1], "2200 to 2300": [0.3, 0.0, 0.0, 0.01, 0.2], "2900 to 3000": [0.1, 0.0, 0.0, 0.01, 0.0]}}, "notes_on_the_results": {"remarks": ["1 of the 6 melts ended with crystallites or stacked layers, and is left out."]}, "run_times": ["r²SCAN+rVV10 relaxation, perturbation theory with a field and Allen–Feldman sums in our DFT code (102 atoms): 651 s on 16 vCPUs (AMD EPYC).", "r²SCAN+rVV10 relaxation, perturbation theory and Allen–Feldman sums in our DFT code, 4 runs (102 to 103 atoms): 557 to 691 s each on 16 vCPUs (AMD EPYC)."]}